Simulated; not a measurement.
{"material": "amorphous Si₅₅Al₃₆Zr₉ oxide", "nominal_atomic_percent": {"Al": 12.77, "O": 64.54, "Si": 19.5, "Zr": 3.19}, "how_its_cells_were_made": "The learned potential PET-MAD-S 1.6 cooled 6 melts of about 100 atoms (starting temperature 3700 to 4200 K) at 81 to 93 K/ps, with its pressure corrected to DFT's, to 45% of their starting temperature, and then to 300 K in a few ps. VASP, in r²SCAN+rVV10 without spin, then relaxed each glass's atoms and volume at 0 K. Springs kept the hot anions from pairing. So fast a quench leaves more disorder than a real glass has, and the composition may really crystallise or unmix.", "cell": "Number 2 of 6. One cell's values scatter about the glass's.", "atoms_in_the_cell": {"Al": 12, "O": 62, "Si": 19, "Zr": 3}, "structure": {"method": "A learned potential's quench, last relaxed in r²SCAN+rVV10 by our DFT code.", "cubic_cell_side_angstrom": 10.999, "positions_angstrom": {"Al": [[2.54, 10.88, 5.43], [1.72, 2.24, 0.93], [4.98, 9.27, 3.92], [0.93, 9.32, 1.95], [6.25, 4.72, 0.51], [5.17, 6.6, 2.28], [10.43, 10.34, 5.96], [3.6, 6.97, 5.15], [0.54, 7.66, 4.66], [10.04, 4.76, 4.61], [2.91, 9.39, 0.08], [1.88, 5.3, 3.56]], "O": [[6.78, 5.88, 7.02], [6.46, 5.32, 2.44], [1.75, 6.18, 2.1], [2.32, 6.05, 10.62], [8.93, 10.34, 5.1], [6.33, 8.24, 8.1], [10.68, 5.78, 0.39], [2.59, 10.25, 1.58], [10.37, 6.4, 5.18], [3.05, 1.19, 8.26], [1.18, 8.6, 3.43], [7.26, 2.82, 2.85], [3.6, 10.64, 3.92], [10.7, 1.65, 3.21], [2.83, 10.0, 6.88], [4.93, 6.04, 0.57], [8.8, 7.35, 7.86], [1.84, 3.34, 7.25], [4.27, 6.16, 8.95], [2.88, 3.91, 4.23], [7.49, 8.18, 5.73], [4.73, 0.84, 1.73], [7.9, 5.46, 0.19], [10.44, 2.51, 8.01], [8.79, 1.1, 1.57], [7.66, 10.24, 9.14], [7.42, 2.88, 0.26], [9.92, 10.65, 7.6], [10.26, 9.67, 9.92], [4.98, 8.26, 2.52], [2.92, 1.63, 5.65], [3.1, 1.75, 0.02], [9.37, 3.78, 1.6], [7.75, 2.52, 8.64], [0.8, 7.88, 8.69], [0.44, 4.3, 3.59], [0.13, 8.67, 6.03], [10.71, 3.43, 5.7], [3.98, 8.19, 10.64], [0.35, 1.25, 0.71], [9.4, 1.05, 9.82], [9.66, 3.8, 10.03], [1.48, 3.9, 0.88], [6.72, 10.48, 6.74], [6.45, 10.09, 4.17], [2.23, 10.02, 9.5], [1.24, 8.68, 0.28], [5.03, 3.43, 1.0], [4.15, 5.49, 6.03], [4.85, 10.28, 8.68], [6.01, 4.17, 9.64], [4.48, 3.17, 7.26], [5.74, 3.93, 4.57], [5.55, 1.56, 10.17], [4.16, 5.94, 3.65], [1.92, 6.54, 4.91], [10.99, 5.15, 7.69], [8.34, 4.68, 4.33], [4.35, 8.44, 5.28], [0.81, 0.31, 5.26], [10.49, 10.19, 2.04], [2.32, 1.65, 2.66]], "Si": [[7.34, 7.39, 7.14], [3.83, 6.61, 10.44], [6.66, 2.67, 9.82], [1.27, 5.47, 0.73], [9.26, 10.63, 9.04], [10.35, 0.76, 1.86], [9.36, 4.8, 0.29], [4.29, 4.59, 4.65], [0.72, 9.04, 9.75], [3.12, 2.34, 7.12], [4.62, 1.98, 0.49], [3.38, 0.41, 2.49], [0.26, 3.65, 7.23], [6.37, 9.86, 8.19], [9.33, 2.5, 9.16], [7.44, 9.82, 5.39], [7.02, 4.24, 3.57], [8.26, 2.59, 1.62], [3.3, 10.6, 8.27]], "Zr": [[1.07, 2.35, 4.34], [5.25, 4.95, 7.84], [10.6, 7.05, 7.3]]}}, "density": {"method": "The volume that VASP's r²SCAN+rVV10 gave after the learned potential's quench.", "known_error": "It was 4% from the measured density (root mean square) in 45 oxide glasses and dense films.", "g_per_cm3": 2.65}, "thermal_conductivity": {"method": "Calculated by the harmonic theory of Allen and Feldman, in r²SCAN+rVV10 without spin, by our plane-wave PAW DFT code. That relaxed the cell's atoms again at its volume, to 0.003 eV/Å, and found its force constants by perturbation theory, at 500 eV and Γ. They were interpolated to 4×4×4 wavevectors, with the long-ranged forces of the Born charges. A mode's diffusivity sums its couplings to the others by the heat flux, and we gave that sum's delta function a Gaussian's standard deviation of 1.5 meV, which is four spacings of the lower half of the modes. The modes have Bose–Einstein statistics, and the structure is frozen at every temperature. Anharmonicity, the long free paths of sound waves, any electrons' heat and a film's interfaces are left out.", "known_error": "It usually reads low, and it failed its check on films. For about 55 bulk oxide glasses at room temperature, it gave a median 0.8 of the measured value, and 0.65 to 1.1 for eight in ten. About a quarter of those were measured as diffusivities, which we multiplied by our own heat capacities. For 19 oxide and nitride films the median was 0.8 too, but that range was 0.5 to 1.6, and it predicted the changes between one laboratory's films no better than assuming none. In–Zn and In–Ga–Zn oxides read 0.45 to 0.75, and no oxide of Hf or Zr could be checked. Other temperatures are nearly unchecked, and the cold values can be much lower still, as Si₃N₄'s was at 100 K.", "at_300_k_w_per_m_k": 0.799, "along_x_y_and_z_at_300_k_w_per_m_k": [1.02, 0.738, 0.645], "by_temperature_w_per_m_k": {"100 K": 0.4, "150 K": 0.553, "200 K": 0.661, "250 K": 0.739, "300 K": 0.799, "400 K": 0.882, "500 K": 0.935, "600 K": 0.969}}, "dielectric_response": {"method": "Perturbation theory in r²SCAN+rVV10 by our DFT code, on a shifted 2×2×2 mesh, with the ions' part from the harmonic modes at Γ. One soft mode can dominate that part in a cell.", "known_error": "These weren't themselves checked against measurements. In 356 oxide cells both constants were a median 2% above those of a method in VASP, whose static constant erred by about 25% against measured oxides. That one was 1.6 to 1.8 times too high for five of nine films with much La or Zr, and only 0.4 to 0.6 of the four highest measured constants, those of Nb₂O₅, SrTa₂O₆, LaLuO₃ and a bismuth borate.", "electronic_dielectric_constant": 2.46, "static_dielectric_constant": 5.78, "mean_born_charges_e": {"Al": 2.62, "O": -1.71, "Si": 3.22, "Zr": 4.39}}, "run_times": ["r²SCAN+rVV10 relaxation, perturbation theory with a field and Allen–Feldman sums in our DFT code (96 atoms): 358 s on 16 vCPUs (AMD EPYC)."]}